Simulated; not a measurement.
{"formula": "KY2I7", "space_group": "Cmmm", "property": "electric field gradients and quadrupole couplings", "method": {"name": "r²SCAN+rVV10", "program": "dft", "known_error": "In our tests on 74 crystals, 83 quadrupole couplings of various elements lay typically 10% from the measured ones, and within 25% four times in five, though small ones can be far off."}, "notes": ["The gradients are for atoms at rest. Vzz is the tensor's principal value of largest size. A coupling is the size of eQVzz/h, for the isotope's tabulated quadrupole moment Q (Stone, IAEA, INDC(NDS)-0833, 2021). A site's number counts its element's sites in the structure's order.", "Spin–orbit coupling is left out, which can move the gradients at and beside I. In our tests it moved some heavy elements' by next to nothing, and Bi's in Bi₂Se₃ by over half.", "The remaining notes are on the crystal's structure and ground state.", "The gap of a halide in r²SCAN+rVV10 is typically 25 to 35% too narrow, by our tests.", "With spin–orbit coupling a gap in r²SCAN+rVV10 is usually too narrow, so it needn't be nearer the real one than the gap without."], "structure": {"cell": {"a": 9.715, "b": 15.459, "c": 5.954}, "sites": [["K", "2a", 0, 0, 0], ["Y", "4j", 0, 0.3012, 0.5], ["I", "2c", 0.5, 0, 0.5], ["I", "4i", 0, 0.2947, 0], ["I", "8q", 0.1878, 0.1371, 0.5]], "relaxed_in": "r²SCAN+rVV10", "starting_structure": "a guess, made by putting other elements into a known structure and scaling its cell"}, "values": {"sites": {"K": {"Vzz_1e21_V_per_m2": -0.48, "asymmetry": 0.36, "isotope": "39K", "quadrupole_coupling_size_MHz": 0.696, "highest_NQR_line_MHz": 0.355}, "Y": {"Vzz_1e21_V_per_m2": 1.42, "asymmetry": 0.57}, "I1": {"Vzz_1e21_V_per_m2": 34.0, "asymmetry": 0.6, "Vzz_axis": "along b (towards a neighbouring Y)", "isotope": "127I", "quadrupole_coupling_size_MHz": 566, "highest_NQR_line_MHz": 160}, "I2": {"Vzz_1e21_V_per_m2": 25.5, "asymmetry": 0.05, "Vzz_axis": "along c (towards a neighbouring Y)", "isotope": "127I", "quadrupole_coupling_size_MHz": 424, "highest_NQR_line_MHz": 127}, "I3": {"Vzz_1e21_V_per_m2": 14.1, "asymmetry": 0.52, "Vzz_axis": "at 39° to its shortest bond (to Y)", "isotope": "127I", "quadrupole_coupling_size_MHz": 234, "highest_NQR_line_MHz": 67.0}}}, "ground_state": {"method": "r²SCAN+rVV10", "program": "dft", "energy_above_hull_meV_per_atom": 127, "magnetic_order": "none"}, "notes_on_the_results": {"notes": ["By Löwdin's projections, I1's p orbital along the axis of Vzz holds 1.65 electrons, and the two across it 1.88 each on average; I2's p orbital along the axis of Vzz holds 1.67 electrons, and the two across it 1.86 each on average; I3's p orbital along the axis of Vzz holds 1.71 electrons, and the two across it 1.85 each on average. These counts move charge from anions to cations, so they compare only between sites with like neighbours, and to about 0.03 electron. In our tests such counts followed large changes of a gradient, but not always those of about 10%."]}, "run_times": {"this_property": ["r²SCAN+rVV10 single point with electric field gradients (10 atoms, 96 k-points): 44 s on 4 vCPUs (Intel Xeon).", "r²SCAN+rVV10 single point (10 atoms, 96 k-points): 47 s on 4 vCPUs (Intel Xeon).", "Together these used 6.1 vCPU-minutes."]}}